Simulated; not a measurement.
{"defect": "a vacancy of O", "passivant": "2 H", "place": "5.6 Å into the amorphous SiO₂ from interface 2, amorphous InGaZnO₄ over amorphous SiO₂", "stack": "amorphous SiO₂ on amorphous InGaZnO₄", "series": ["the passivants of one O vacancy (at O96, a vacancy of O) in a stack of amorphous SiO₂ on amorphous InGaZnO₄, by the passivant", "2 H at the O vacancy of amorphous SiO₂ in a stack of amorphous SiO₂ on amorphous InGaZnO₄, by its depth at interface 2, amorphous InGaZnO₄ over amorphous SiO₂"], "model": "The clean cell has 245 atoms and is 11.0 × 11.0 Å in the plane. It repeats 14 Å of amorphous InGaZnO₄ and 12 Å of amorphous SiO₂, with no vacuum. The periodic stack has 14 Å of amorphous InGaZnO₄ and 12 Å of amorphous SiO₂, with two abrupt interfaces and no hydrogen. Both glasses were melted and quenched together, with walls to keep their cations from mixing, on the learned potential NEP89, and then annealed on the learned potential PET-MAD, while a restraint kept the layers from polarising along the normal. This one was chosen from 8 that r²SCAN relaxed, by their energies, gaps, built-in fields and odd coordinations. r²SCAN aged it by keeping whichever of 644 local disturbances lowered it, and relaxed its atoms and its period at a fixed area. The disorder of so small a cell leaves a built-in field of about 0.6 V/nm in the amorphous SiO₂, in r²SCAN. It is one model of many possible local structures.", "method": "Plane-wave PAW DFT in our DFT code, with waves that fade out about a cutoff of 510 eV and end at 561, the one k-point (¼, ¼, ¼) and 0.01 eV of Gaussian smearing. The meta-GGA r²SCAN and the screened hybrid HSE06 each relaxed all the atoms, at a fixed lattice. The learned potential PET-MAD, which knows no charge, relaxed 48 starts of the bare defect and 54 with the passivant, and proposed their forms. Rough neutral single points, and then the relaxed states' orbitals, suggested which charges could be stable with the Fermi level between about -0.7 and 4.3 eV on HSE06's scale below. No charge past ±4 was tried, nor past ±2 in a cell that differs from the clean one only by an O atom or an added H. r²SCAN relaxed the likeliest forms, and any that were built by rule, with the charge +2, +1, 0 or −2 when bare and +4, +2, +1 or 0 with the passivant. In each charge that the bare defect or the passivated one held, it also relaxed any new form among the lowest two that another learned potential found from those forms and 32 or more distortions. For the bare and the passivated defect that search had two rounds, whose starts and forms are counted together, repeats included. The second had more and other distortions, and handed up to twice as many forms to r²SCAN. Since the first binding energies suggested that the two cells had settled differently, each was then also started from the other's stable states, with the passivant taken out or put in as ions. In the end, in the model of the images, one Gaussian and its dipole were replaced, unless that gave a lower energy, by three Gaussian charges of either sign, at the defect's centre and 4 Å above and below it, which add up to its own and are fitted to the far atoms' potential. The forms were then ranked again. HSE06 relaxed the lowest of them, and further starts. Each charge's lowest state was then solved again with a free spin and a search for lower electronic states. A charge counts only if it stays at the defect, and its periodic images are removed by this study's own solution of Komsa and Pasquarello's model for layered dielectrics. The single points are only of the charges that HSE06 holds. So small a cell can't show a shallow level. A layer's band edges are calculated apart, in the same functional on a k-mesh, and lined up by the potential at its inner atoms. They are the bulk material's, and lack a thin layer's confinement, though a monolayer's are those of the lone sheet. A crystal's have r²SCAN's shift from spin–orbit coupling, which nothing else has, and a glass's lie in the tails of its bands. No energy has vibrations or temperature.", "known_errors": "Against 10 measured activation energies of H₂'s reaction with dangling bonds and of the H's loss, with zero-point terms, HSE06 was 0.35 eV off on average (16% of their size). That missed our marks, but beat predicting no change between like cases. The others' mean misses were: HISS 0.36 eV (17%), r²SCAN 0.39 eV (18%). At the Si and Ge of a channel, its barriers counted from H₂ in the gas were on average 0.33 eV too low (21%), and its energies to free an H atom 0.48 eV too high (18%). Some of the measured barriers count from H₂ dissolved in the oxide, which could move that first error by 0.1 eV (6%) either way. Those are all in Si, SiGe, SiC or SiO₂, and no other material's, passivant's or step's energy was checked. r²SCAN's anharmonic X–H stretches were on average 2.6% from 12 measured ones, some of them on free surfaces. That failed our check, as it did no better between like cases than predicting no change. Against 10 measured levels of dangling bonds at Si and SiC under SiO₂, HSE06 was 0.58 eV off on average (28% of the gap). That failed our check, as it did no better between like cases than predicting no change. On Si its +1/0 levels were on average 0.31 eV too low (28%), and its 0/−1 levels 0.13 eV too high (12%). On SiC those of a C adatom over a second-layer C, which may not be the measured centre, were 2.01 eV too high (62%). Against 46 measured levels of main-group defects in bulk crystals, placed in the middle of such stacks' channels, HSE06 gave a value for 43, and was 0.13 eV off on average (7% of the gap). That missed our marks, but beat predicting no change between like cases. Against 24 measured levels of transition metals placed likewise, HSE06 was 0.18 eV off on average (13% of the gap). That passed our check. Against 9 measured levels in insulators, which are less surely assigned, HSE06 gave a value for 7, and was 0.54 eV off on average (8% of the insulator's calculated gap), mostly too low. That missed our marks, but beat predicting no change between like cases. Against 36 measured valence offsets at insulators, HSE06 was 0.73 eV off on average (36% of their size), mostly too low. That missed our marks, but beat predicting no change between like cases. HSE06's isotropic hyperfine couplings were a median of 22% from 9 measured ones. That missed our marks, but beat predicting no change between like cases. This stack's HSE06 barrier for holes from amorphous InGaZnO₄ into amorphous SiO₂, as a mean over its interfaces, is 0.81 eV (51%) under one laboratory's measurement. A 4×4 k-mesh moved r²SCAN's formation energies of seven defects by up to 0.03 eV (about 1%) in a stack on Si that is 12 Å wide, and a Si vacancy's by 0.18 eV (about 5%) in one of 11 Å. The search for forms had one round unless the method says two, and it can miss a lower one, above all in a glass. After one round, a harder search put some charge over 0.1 eV lower in r²SCAN in 18 of 70 random defects, by 0.55 eV on average (19% of those formation energies) and up to 1.3. After two, a third round did so in 8 of 50 others, by 0.47 eV on average (23% of those formation energies) and up to 1.0. A state with fewer than two unpaired electrons had our DFT code's light search for lower electronic states, and its standard one lowered none of 180 such states. In 139 defects, VASP's r²SCAN levels on the same structures differed by 0.02 eV on average (0.8% of the first layer's HSE06 gap). In 73 cases drawn at random, a wider search from another seed found a passivated form over 0.1 eV lower in r²SCAN for 21, by up to 3.44 eV (74% of its binding energy). In 69 cases, VASP's r²SCAN binding energy on the same structures differed by 0.03 eV on average (0.5%).", "notes": ["In HSE06's charge +4 the passivant has left the vacancy's neighbours, and bonds only to O236 and O107. That charge's energies and levels are those of the open vacancy with the passivant beside it.", "The lone interstitial: In HSE06's charge +1 it brings the new bond O93–H246.", "At a level outside the gap of amorphous InGaZnO₄, one of the two charges would in time give its carrier to those bands. It stays at the defect here, since this thin cell's gap is wider or its own atoms hold it.", "Bare: The defect may have further levels in its own layer's wider gap, since a charge whose orbital lies in the bands of amorphous InGaZnO₄ can't be kept on it here.", "With the passivant: In HSE06 these atoms have left their sites in the clean stack, by up to 2.6 Å: in charge +4, Si146. The energies and levels of such a charge include that rearrangement.", "With the passivant: In HSE06 the far atoms' potential fits the model of charge +4 poorly, so its correction is less sure.", "With the passivant: The defect may have further levels in its own layer's wider gap, since a charge whose orbital lies in the bands of amorphous InGaZnO₄ can't be kept on it here.", "With the passivant: In charge +4 it lies 5.3 Å into the amorphous SiO₂ from interface 1, amorphous InGaZnO₄ under amorphous SiO₂."], "conventions": "Edges, levels and orbitals count from each functional's own valence edge of amorphous InGaZnO₄, where that layer comes nearest to the bare defect, though a lone interstitial inside that layer counts from the edge at its own place. A built-in field makes that edge vary with depth, which moves any energy that changes the charge. A binding energy is what it takes to remove the passivant, and a reaction energy is negative where passivation gives energy off. An energy at an edge or at mid-gap has the Fermi level there in amorphous InGaZnO₄, and each defect in its lowest held charge. Atoms keep their numbers in the clean stack, added ones follow those, and z runs across the layers. Each near atom is at its periodic image nearest the defect, so a bond may cross the cell's edge. An IAO charge is an atom's charge in our DFT code's intrinsic atomic orbitals.", "band_edges_eV": {"HSE06": {"amorphous InGaZnO₄": {"valence": 0.0, "conduction": 2.62}, "amorphous SiO₂": {"valence": -0.78, "conduction": 6.69}}, "HISS": {"amorphous InGaZnO₄": {"valence": 0.0, "conduction": 3.55}, "amorphous SiO₂": {"valence": -0.92, "conduction": 7.62}}, "TASK": {"amorphous InGaZnO₄": {"valence": 0.0, "conduction": 2.47}, "amorphous SiO₂": {"valence": -0.99, "conduction": 7.51}}, "r²SCAN": {"amorphous InGaZnO₄": {"valence": 0.0, "conduction": 1.51}, "amorphous SiO₂": {"valence": -0.78, "conduction": 5.59}}}, "binding_energy_eV": {"against 2 free H atoms": {"with both in charge +2": {"HSE06": 4.18, "HISS": 3.96, "r²SCAN": 4.43}, "with both in charge 0": {"HSE06": 5.08, "HISS": 5.23, "r²SCAN": 5.29}, "at the valence edge": {"HSE06": 9.5, "HISS": 10.67, "r²SCAN": 7.87}, "at mid-gap": {"HSE06": 6.87, "HISS": 7.12, "r²SCAN": 6.36}, "at the conduction edge": {"HSE06": 5.08, "HISS": 5.23, "r²SCAN": 5.29}}, "against 2 separate atoms of interstitial H, as found at one place 4.1 Å into the amorphous SiO₂": {"at the conduction edge, where HSE06 gives that the charge +1": {"HSE06": 1.0, "r²SCAN": 0.71}}}, "reaction_energy_at_mid-gap_eV": {"exchanging atoms with H₂ molecules": {"HSE06": -2.34, "HISS": -2.59, "r²SCAN": -1.69}}, "effect on the gap of amorphous InGaZnO₄": {"bare, it has a deep level in the gap; with the passivant, it has a deep level in the gap, but in charge +4 the passivant has left the vacancy": ["HSE06", "HISS", "TASK", "r²SCAN"]}, "lowest_held_charges_as_the_Fermi_level_rises_through_that_gap": {"bare": {"HSE06": ["+2", "0"], "HISS": ["+2", "0"], "TASK": ["+2", "0"], "r²SCAN": ["+2", "0"]}, "passivated": {"HSE06": ["+4", "0"], "HISS": ["+4", "0"], "TASK": ["+4", "0"], "r²SCAN": ["+4", "0"]}}, "charge_transition_levels_eV": {"bare": {"+2/+1, which are never the lowest together in HSE06": {"HSE06": 3.54, "HISS": 4.32, "TASK": 2.41, "r²SCAN": 2.37}, "+2/0": {"HSE06": 2.06, "HISS": 2.72, "TASK": 1.17, "r²SCAN": 1.11}, "+1/0, which are never the lowest together in HSE06": {"HSE06": 0.58, "HISS": 1.13, "TASK": -0.08, "r²SCAN": -0.15}}, "passivated": {"+4/+2, which are never the lowest together in HSE06": {"HSE06": 2.66, "HISS": 3.36, "TASK": 1.22, "r²SCAN": 1.72}, "+4/0": {"HSE06": 2.13, "HISS": 2.72, "TASK": 0.96, "r²SCAN": 1.2}, "+2/0, which are never the lowest together in HSE06": {"HSE06": 1.61, "HISS": 2.09, "TASK": 0.71, "r²SCAN": 0.68}}}, "agreement_of_the_functionals": {"spread_of_the_binding_energy_at_mid-gap": "0.76 eV, or 11% of HSE06's binding energy", "all_give_the_reaction_with_the_elements_one_sign": true}, "bare_at_mid-gap_in_HSE06": [{"charge": "+2", "net_spin_moment_mu_B": 0, "atoms": [{"atom": "Si173", "bonds_angstrom": {"O77": 1.604, "O126": 1.607, "O84": 1.618, "O120": 1.633}, "bond_angles_degrees": [103.8, 105.8, 107.3, 108.2, 114.6, 117.4], "iao_charge": 1.82, "iao_charge_in_the_clean_stack": 1.84}, {"atom": "Si146", "bonds_angstrom": {"O193": 1.536, "O197": 1.54, "O236": 1.568}, "bond_angles_degrees": [118.0, 120.1, 121.8], "iao_charge": 1.95, "iao_charge_in_the_clean_stack": 1.86}, {"atom": "Ga6", "bonds_angstrom": {"O201": 1.887, "O115": 1.916, "O198": 1.926, "O204": 2.01, "O213": 2.048}, "iao_charge": 1.11, "iao_charge_in_the_clean_stack": 1.11}, {"atom": "O81", "bonds_angstrom": {"Si156": 1.609, "In23": 2.037}, "bond_angles_degrees": [114.0], "iao_charge": -0.91, "iao_charge_in_the_clean_stack": -0.86}, {"atom": "In21", "bonds_angstrom": {"O75": 1.992, "O228": 2.048, "O138": 2.073, "O199": 2.099}, "bond_angles_degrees": [86.3, 91.0, 103.3, 108.0, 114.8, 140.7], "iao_charge": 1.32, "iao_charge_in_the_clean_stack": 1.28}, {"atom": "O71", "bonds_angstrom": {"Si160": 1.64, "Si154": 1.653}, "bond_angles_degrees": [115.8], "iao_charge": -0.93, "iao_charge_in_the_clean_stack": -1.02}, {"atom": "Zn42", "bonds_angstrom": {"O75": 1.904, "O95": 1.953, "O198": 2.006, "O204": 2.062}, "bond_angles_degrees": [86.2, 94.5, 99.1, 114.5, 118.8, 125.7], "iao_charge": 1.53, "iao_charge_in_the_clean_stack": 1.53}, {"atom": "O120", "bonds_angstrom": {"Si173": 1.633, "Si145": 1.637}, "bond_angles_degrees": [121.9], "iao_charge": -0.93, "iao_charge_in_the_clean_stack": -0.92}], "distances_across_the_defect_angstrom": {"Si173–Si146": 4.16}, "new_bonds_angstrom": {"Ga6–O213": 2.05, "Zn42–O204": 2.06, "Zn55–O189": 2.24, "O71–Si160": 1.64, "O120–Si173": 1.63}, "broken_bonds_angstrom": {"Ga6–O81": 2.86, "In21–O71": 2.86, "Zn42–O71": 3.22, "O120–Si160": 2.98}, "largest_move_of_a_host_atom_angstrom": {"within 5 Å": 1.42, "beyond": 0.87}, "localised_orbitals": [{"eV": 4.44, "spin": "both", "filling": 0.0, "share_on_the_near_atoms": 0.47, "largest_shares": {"Si146": 0.23, "O236": 0.07, "O197": 0.06, "O193": 0.06}}], "included_correction_for_periodic_images_eV": 0.75}], "passivated_in_HSE06": [{"charge": "+4", "net_spin_moment_mu_B": 0, "atoms": [{"atom": "H246", "bonds_angstrom": {"O236": 0.959}, "iao_charge": 0.43}, {"atom": "H247", "bonds_angstrom": {"O107": 0.964}, "iao_charge": 0.44}, {"atom": "Si173", "bonds_angstrom": {"O77": 1.593, "O126": 1.597, "O84": 1.626, "O120": 1.64}, "bond_angles_degrees": [103.9, 106.0, 106.3, 109.0, 115.0, 116.9], "iao_charge": 1.84, "iao_charge_in_the_clean_stack": 1.84}, {"atom": "Si146", "bonds_angstrom": {"O197": 1.566, "O193": 1.591, "O131": 1.628, "O230": 1.758}, "bond_angles_degrees": [99.2, 106.2, 109.4, 110.5, 111.7, 118.8], "iao_charge": 1.83, "iao_charge_in_the_clean_stack": 1.86}, {"atom": "Ga6", "bonds_angstrom": {"O201": 1.895, "O198": 1.913, "O115": 1.935, "O204": 1.999, "O213": 2.016}, "iao_charge": 1.12, "iao_charge_in_the_clean_stack": 1.11}, {"atom": "O81", "bonds_angstrom": {"Si156": 1.606, "In23": 2.029}, "bond_angles_degrees": [116.1], "iao_charge": -0.92, "iao_charge_in_the_clean_stack": -0.86}, {"atom": "In21", "bonds_angstrom": {"O75": 2.005, "O228": 2.062, "O138": 2.079, "O199": 2.182, "O82": 2.278}, "iao_charge": 1.32, "iao_charge_in_the_clean_stack": 1.28}, {"atom": "O71", "bonds_angstrom": {"Si160": 1.639, "Si154": 1.659}, "bond_angles_degrees": [114.6], "iao_charge": -0.93, "iao_charge_in_the_clean_stack": -1.02}], "distances_across_the_defect_angstrom": {"Si173–Si146": 5.16}, "new_bonds_angstrom": {"Ga6–O213": 2.02, "In21–O82": 2.28, "In28–O212": 2.16, "Zn42–O204": 2.08, "O71–Si160": 1.64, "O107–H247": 0.96, "O120–Si173": 1.64, "O131–Si146": 1.63, "Si146–O230": 1.76, "O236–H246": 0.96}, "broken_bonds_angstrom": {"Ga6–O81": 2.98, "In21–O71": 2.85, "In25–O184": 2.92, "In28–O131": 3.1, "In28–O223": 3.01, "Zn42–O71": 3.14, "O120–Si160": 2.97, "Si146–O236": 4.63}, "largest_move_of_a_host_atom_angstrom": {"within 5 Å": 2.52, "beyond": 0.9}, "included_correction_for_periodic_images_eV": 2.42, "near_atoms_angstrom": {"O193": [0.59, -1.54, -0.96], "O236": [-1.8, 0.99, 0.92], "O197": [0.61, 0.63, -2.35], "Si146": [0.78, -0.92, -2.41], "H246": [-2.59, 1.25, 0.43], "O93": [-0.67, -0.27, 2.96], "Si166": [-1.98, 0.51, 2.44], "Si168": [0.79, -3.14, -0.78], "O77": [1.91, 2.62, 0.81], "O126": [1.94, 0.94, 2.73], "Si161": [1.28, 2.1, -2.57], "O84": [3.53, 0.58, 0.51], "Si173": [2.85, 1.6, 1.59], "O240": [0.67, -3.56, 0.73], "O230": [-0.47, -1.65, -3.42], "O131": [2.1, -1.54, -3.15], "O76": [2.24, -3.5, -1.43], "O82": [-2.16, 1.86, 3.43], "Si154": [-0.23, -0.35, 4.51], "O244": [-1.12, 0.7, -4.46], "Si160": [2.03, 1.24, 4.3], "O71": [0.51, 1.08, 4.9], "O86": [-4.14, -1.48, -2.71], "O238": [-5.19, -0.4, -0.59], "O120": [4.09, 2.28, 2.42], "H247": [-3.56, 1.24, -3.89], "O138": [-1.56, -0.25, 5.43], "Si171": [5.5, -0.86, -2.08], "O107": [-3.89, 1.87, -4.55], "In21": [-2.14, 1.73, 5.71], "O199": [-3.24, 3.48, 5.01], "O228": [-3.98, 1.05, 6.37], "O75": [-1.29, 2.6, 7.3], "Si156": [-1.58, -4.47, 6.39], "O198": [1.95, 3.92, 6.86], "O213": [2.45, -4.27, 7.17], "O81": [-1.11, -5.44, 7.59], "In23": [-2.43, 4.11, 8.13], "Ga6": [1.76, 5.19, 8.28], "O204": [0.66, 3.87, 9.3], "O115": [1.32, -4.4, 9.52], "O201": [3.4, 4.88, 9.18]}}, {"charge": "+2", "net_spin_moment_mu_B": 0, "atoms": [{"atom": "H246", "bonds_angstrom": {"O93": 0.968}, "iao_charge": 0.47}, {"atom": "H247", "bonds_angstrom": {"Si146": 1.457}, "iao_charge": -0.14}, {"atom": "Si173", "bonds_angstrom": {"O77": 1.56, "O126": 1.589, "O84": 1.623, "O139": 1.782}, "bond_angles_degrees": [87.0, 107.2, 108.4, 113.2, 116.9, 122.1], "iao_charge": 1.83, "iao_charge_in_the_clean_stack": 1.84}, {"atom": "Si146", "bonds_angstrom": {"H247": 1.457, "O197": 1.603, "O193": 1.617, "O236": 1.66}, "bond_angles_degrees": [103.1, 107.3, 109.2, 110.3, 112.4, 114.0], "iao_charge": 1.58, "iao_charge_in_the_clean_stack": 1.86}], "distances_across_the_defect_angstrom": {"Si173–Si146": 4.48}, "new_bonds_angstrom": {"O93–H246": 0.97, "O139–Si173": 1.78, "Si146–H247": 1.46}, "largest_move_of_a_host_atom_angstrom": {"within 5 Å": 1.04, "beyond": 0.56}, "included_correction_for_periodic_images_eV": 0.66}, {"charge": "0", "net_spin_moment_mu_B": 0, "atoms": [{"atom": "H246", "bonds_angstrom": {"Si146": 1.46}, "iao_charge": -0.15}, {"atom": "H247", "bonds_angstrom": {"Si173": 1.442}, "iao_charge": -0.16}, {"atom": "Si173", "bonds_angstrom": {"H247": 1.442, "O77": 1.608, "O126": 1.617, "O84": 1.618}, "bond_angles_degrees": [104.1, 106.0, 110.0, 110.9, 112.2, 113.8], "iao_charge": 1.58, "iao_charge_in_the_clean_stack": 1.84}, {"atom": "Si146", "bonds_angstrom": {"H246": 1.46, "O193": 1.615, "O197": 1.618, "O236": 1.642}, "bond_angles_degrees": [107.4, 108.1, 108.6, 109.6, 111.4, 111.7], "iao_charge": 1.57, "iao_charge_in_the_clean_stack": 1.86}], "distances_across_the_defect_angstrom": {"Si173–Si146": 3.75}, "new_bonds_angstrom": {"Si146–H246": 1.46, "Si173–H247": 1.44}, "largest_move_of_a_host_atom_angstrom": {"within 5 Å": 0.93, "beyond": 0.15}, "included_correction_for_periodic_images_eV": 0.0}], "hydrogen's_vibrations_in_r²SCAN": {"charge": "+4", "stretches_with_only_that_bond's_atoms_moving_per_cm": [{"bond": "O107–H247", "length_angstrom": 0.967, "with_H": {"harmonic": 3746, "anharmonic_fundamental": 3578}, "with_D": {"harmonic": 2727, "anharmonic_fundamental": 2637}}], "harmonic_modes_of_its_H_with_all_other_atoms_held_per_cm": [271, 312, 807, 956, 3638, 3721], "their_zero_point_energy_eV": {"H": 0.602, "D": 0.426}}, "higher_forms_with_the_passivant": {"charge +4": {"r²SCAN": [{"eV_higher": 3.78, "net_spin_moment_mu_B": 0, "new_bonds_angstrom": {"Ga6–O213": 2.04, "Zn42–O204": 2.05, "O71–Si160": 1.65, "O107–H247": 0.98, "O120–Si173": 1.63, "O236–H246": 0.98}, "broken_bonds_angstrom": {"Ga6–O81": 2.79, "In21–O71": 2.85, "Zn42–O71": 3.3, "O120–Si160": 2.95}}, {"eV_higher": 4.37, "net_spin_moment_mu_B": 0, "new_bonds_angstrom": {"Ga6–O213": 2.06, "Zn42–O204": 2.03, "Zn55–O189": 2.2, "O71–Si160": 1.61, "O84–H247": 1.02, "O120–Si173": 1.58, "O126–H246": 1.01}, "broken_bonds_angstrom": {"Ga6–O81": 2.81, "In21–O71": 2.98, "Zn42–O71": 3.27, "O120–Si160": 3.0}}, {"eV_higher": 5.27, "net_spin_moment_mu_B": 0, "new_bonds_angstrom": {"Ga6–O213": 2.04, "Zn42–O204": 2.03, "Zn55–O189": 2.22, "O71–Si160": 1.64, "O84–H246": 1.0, "O120–Si173": 1.6, "O236–H247": 0.98}, "broken_bonds_angstrom": {"Ga6–O81": 2.89, "In21–O71": 2.94, "Zn42–O71": 3.4, "O120–Si160": 3.03}}, {"eV_higher": 5.31, "net_spin_moment_mu_B": 0, "new_bonds_angstrom": {"Zn42–O204": 2.03, "Zn55–O189": 2.19, "O71–Si160": 1.62, "O120–Si173": 1.61, "O126–H247": 1.0, "O193–H246": 0.98}, "broken_bonds_angstrom": {"Ga6–O81": 2.8, "In21–O71": 2.96, "Zn42–O71": 3.2, "O120–Si160": 2.95}}]}, "charge +2": {"r²SCAN": [{"eV_higher": 0.22, "net_spin_moment_mu_B": 0, "new_bonds_angstrom": {"O139–Si173": 1.79, "Si146–H247": 1.45, "O193–H246": 0.98}}, {"eV_higher": 0.6, "net_spin_moment_mu_B": 0, "new_bonds_angstrom": {"O126–H246": 1.04, "Si146–Si173": 2.37, "O197–H247": 0.99}}, {"eV_higher": 0.92, "net_spin_moment_mu_B": 0, "new_bonds_angstrom": {"O84–H246": 0.98, "Si146–Si173": 2.35, "O236–H247": 0.97}}, {"eV_higher": 0.97, "net_spin_moment_mu_B": 0, "new_bonds_angstrom": {"O126–H247": 1.0, "Si146–Si173": 2.34, "O236–H246": 0.97}}]}, "charge 0": {"r²SCAN": [{"eV_higher": 1.06, "net_spin_moment_mu_B": 0, "new_bonds_angstrom": {"Si146–H246": 1.45, "Si173–H247": 1.44}}]}}, "charges_tried_and_not_held_with_the_passivant": {"r²SCAN": {"+1": "the charge or a change of bonds went elsewhere in the stack"}}, "run_times": ["r²SCAN relaxation in our DFT code, 45 runs (244 to 246 atoms): 91 to 1,084 s each on 16 vCPUs (AMD EPYC, Intel Xeon).", "search of the defect's forms with the learned potential PET-MAD, 6 runs (244 to 246 atoms): 183 to 769 s each on 16 vCPUs (AMD EPYC, Intel Xeon).", "r²SCAN single point with a search for lower states in our DFT code, 8 runs (244 to 246 atoms): 114 to 250 s each on 16 vCPUs (AMD EPYC).", "r²SCAN rough single points on the proposed forms in our DFT code, 10 runs (244 to 246 atoms): 78 to 198 s each on 16 vCPUs (AMD EPYC, Intel Xeon).", "relaxations with a learned potential, and not DFT, 16 runs (244 to 246 atoms): 6 to 25 s each on one shared H100.", "HSE06 relaxation in our DFT code, 2 runs (244 to 245 atoms): 15 to 22 s each on one H200.", "HSE06 single point with a search for lower states in our DFT code, 7 runs (244 to 246 atoms): 33 to 51 s each on one H200.", "HSE06 relaxation in our DFT code, 5 runs (244 to 246 atoms): 344 to 739 s each on 16 vCPUs (AMD EPYC, Intel Xeon).", "r²SCAN relaxation in our DFT code, 26 runs (244 to 246 atoms): 12 to 41 s each on one H100.", "r²SCAN single point with a search for lower states in our DFT code, 3 runs (246 atoms): 12 to 13 s each on one H100.", "HSE06 relaxation in our DFT code, 3 runs (246 atoms): 17 to 25 s each on one H100.", "HSE06 single point with a search for lower states in our DFT code, 3 runs (246 atoms): 37 to 45 s each on one H100.", "HISS single point with a search for lower states in our DFT code, 3 runs (244 to 245 atoms): 53 to 61 s each on one H200.", "HISS single point with a search for lower states in our DFT code, 4 runs (244 to 246 atoms): 52 to 67 s each on one H100.", "TASK single point with a search for lower states in our DFT code, 4 runs (244 to 245 atoms): 119 to 209 s each on 16 vCPUs (AMD EPYC).", "TASK single point with a search for lower states in our DFT code, 3 runs (246 atoms): 12 to 13 s each on one H100.", "r²SCAN displacements of hydrogen in our DFT code (246 atoms): 958 s on 16 vCPUs (AMD EPYC 9755)."]}